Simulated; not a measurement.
{"formula": "BaAg7Al5", "space_group": "Imm2", "property": "orbital make-up of the electronic states", "method": {"name": "r²SCAN, with Löwdin's projections of the states", "program": "our DFT code", "known_error": "In our tests on 61 crystals, our DFT code and VASP agreed within 0.05 eV on a centre and 1 point on a share nine times in ten, but another choice of orbitals often changes a share by 10 to 60% of itself, and typically moves a centre by 0.1 eV, or by 0.3 for an early metal's d and 0.7 for a metal's p."}, "notes": ["Our DFT code projects the states on free atoms' orbitals, made orthogonal by Löwdin's method, and our own script averages over energy, so counts and shares are approximate.", "A shell's centre is the mean energy of the middle 80% of its filled states, over all its element's atoms, and its marks are the means around their 10% and 90% points. Its count includes its share of the bonds, so a formally empty shell has one too.", "Energies are from the Fermi level, and states are counted down to −12 eV, or −17 for Ba 5p and Al 3p. A shell may have gaps between its marks, so its centre is a mean and needn't be a level. Weight in a distant band can pull a mark far out, and the centre too.", "Densities of states are of both spins, and are converged to about 5%, except beside narrow peaks and in dips. Those at the Fermi level are averaged over about 0.1 eV, so beside a steep edge they take in its tail.", "The rest of the states lies in shells that aren't named, such as most elements' outer s, or in no orbital, as between the atoms. Most metals' empty p shells aren't projected on, so their neighbours' counts and shares take in part of that weight.", "The empty d shell of Ba is projected on for the shares, and not for the counts.", "The d shell of Ba is wide enough to take in part of the neighbours' states, so its weight at the Fermi level can be too high.", "These states are calculated without spin–orbit coupling, which would split Ba 5p."], "structure": {"cell": {"a": 5.402, "b": 9.536, "c": 9.433}, "sites": [["Ba", "2a", 0, 0, 0], ["Ag", "2a", 0, 0, 0.3422], ["Ag", "2a", 0, 0, 0.6498], ["Ag", "2b", 0, 0.5, 0.271], ["Ag", "4d", 0, 0.2798, 0.5061], ["Ag", "4d", 0, 0.3488, 0.998], ["Al", "2b", 0, 0.5, 0.7392], ["Al", "8e", 0.2484, 0.2527, 0.2531]], "relaxed_in": "r²SCAN", "starting_structure": "a calculated one from the Alexandria database"}, "values": {"filled_shells": {"Ba 5p": {"electrons_per_atom": 6.0, "centre_eV": -13.26, "lower_mark_eV": -13.3, "upper_mark_eV": -11.4}, "Ag 4d": {"electrons_per_atom": 9.8, "centre_eV": -5.29, "lower_mark_eV": -6.3, "upper_mark_eV": -4.2}, "Al 3p": {"electrons_per_atom": 2.6, "centre_eV": -3.47, "lower_mark_eV": -7.4, "upper_mark_eV": -0.7}}, "states_at_the_fermi_level_per_eV_per_atom": 0.27, "mean_states_per_eV_per_atom_in_ranges_from_the_fermi_level": {"−1.5 to 0 eV": 0.34, "−0.3 to 0 eV": 0.3, "0 to 0.3 eV": 0.29, "0 to 1.5 eV": 0.29}, "shares_at_the_fermi_level_percent": {"Al 3p": 39, "Ba 5d": 17, "Ag 4d": 9, "the rest": 36}, "states_at_the_fermi_level_per_eV_per_atom_of_its_element": {"Ba 5d": 0.6, "Ag 4d": 0.043, "Al 3p": 0.27}}, "ground_state": {"method": "r²SCAN", "program": "our DFT code", "energy_above_hull_meV_per_atom": 33, "magnetic_order": "none"}, "notes_on_the_results": {"notes": ["Within 1.5 eV of the Fermi level the density of states, per eV and atom and averaged over about 0.1 eV, is highest (0.39) at the lower end of that range. Within 1.5 eV of the Fermi level it is lowest (0.19) at +0.55 eV."]}, "run_times": {"this_property": ["Our DFT code, r²SCAN single point with density of states, 2 runs (13 atoms, 8×8×8 k-mesh, 14×14×14 k-mesh for the density of states): 1.7 to 1.8 min each on 16 vCPUs (AMD EPYC).", "Of these, the runs added for the analysis of the shells (methods run: r²SCAN) used 28 vCPU-minutes.", "Of these, the runs added for the analysis of the Fermi level (methods run: r²SCAN) used 28 vCPU-minutes.", "A calculation may also rest on runs that weren't added for it."]}}